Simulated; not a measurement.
{"formula": "CrN2", "space_group": "P-6m2", "property": "Seebeck coefficient against doping and temperature", "of": {"carriers": "electrons"}, "method": {"name": "Boltzmann equation at a constant relaxation time, on r²SCAN's bands with spin–orbit coupling", "program": "The DFT code and BoltzTraP2 26.3.1", "known_error": "In our tests on 18 doped crystals with gaps under 1 eV in r²SCAN, it missed 76 measured coefficients by 24 μV/K in the median, and nine in ten by under 100."}, "notes": ["BoltzTraP2 interpolated the bands from 210 k-points that symmetry leaves distinct, and misses further points near the edges by about 1 meV.", "The undoped values hang on the gap, and the coefficient above all on the assumption that electrons and holes have the same relaxation time. At 300 K they hold only for a perfect crystal, since a real one's defects can outnumber so few carriers. At 300 K the coefficient can be tens of μV/K off, since the sums count no state over 18 kT from the Fermi level.", "Each mass is that of one parabolic band with as many electrons and the same conductivity or Seebeck coefficient. Those are of the electrons alone, and count the undoped crystal's own among them.", "The values without an axis are for grains of all orientations side by side.", "While one sign of carrier conducts, the coefficient depends on how the relaxation time changes with energy, and not on its length. The second set of values has scattering in proportion to the density of states, which in doped crystals missed measurements by more, nearly always falling short, and sometimes had the wrong sign.", "Doping only moves the Fermi level in the static crystal's bands, which is crude at 10²¹ per cm³. Phonon drag and polarons are left out, and whether the crystal can be so doped or so heated isn't calculated."], "caution": "Some of these results are doubtful; see the notes after them.", "values": {"net_doping_per_cm3": [1e+18, 1e+19, 1e+20, 1e+21], "seebeck_coefficient_microvolt_per_K": {"300 K": [-573, -376, -189, -65], "600 K": [-305, -479, -294, -145], "900 K": [108, -155, -373, -217]}, "seebeck_coefficient_with_scattering_by_density_of_states_microvolt_per_K": {"300 K": [-513, -317, -137, -23], "600 K": [83, -386, -216, -55], "900 K": [283, 158, -242, -99]}, "seebeck_coefficient_by_axis_microvolt_per_K": {"a": {"300 K": [-575, -378, -191, -66], "600 K": [-386, -480, -292, -138], "900 K": [33, -222, -365, -202]}, "c": {"300 K": [-565, -368, -182, -63], "600 K": [-93, -475, -300, -172], "900 K": [237, -7, -399, -262]}}, "conductivity_over_relaxation_time_1e18_per_ohm_m_s": {"300 K": [0.024, 0.23, 2.3, 19], "600 K": [0.034, 0.21, 2.0, 18], "900 K": [0.37, 0.37, 1.7, 15]}, "conductivity_over_relaxation_time_by_axis_1e18_per_ohm_m_s": {"a": {"300 K": [0.027, 0.27, 2.7, 23], "600 K": [0.037, 0.24, 2.4, 21], "900 K": [0.35, 0.38, 2.0, 17]}, "c": {"300 K": [0.016, 0.16, 1.5, 11], "600 K": [0.028, 0.14, 1.3, 11], "900 K": [0.41, 0.34, 1.2, 12]}}, "undoped_seebeck_coefficient_microvolt_per_K": {"300 K": 283, "600 K": 170, "900 K": 137}, "undoped_seebeck_coefficient_with_scattering_by_density_of_states_microvolt_per_K": {"300 K": 747, "600 K": 395, "900 K": 291}, "undoped_seebeck_coefficient_by_axis_microvolt_per_K": {"a": {"300 K": 112, "600 K": 63, "900 K": 64}, "c": {"300 K": 581, "600 K": 358, "900 K": 258}}, "undoped_conductivity_over_relaxation_time_1e18_per_ohm_m_s": {"300 K": 5.1e-05, "600 K": 0.032, "900 K": 0.38}, "undoped_conductivity_over_relaxation_time_by_axis_1e18_per_ohm_m_s": {"a": {"300 K": 4.8e-05, "600 K": 0.03, "900 K": 0.35}, "c": {"300 K": 5.5e-05, "600 K": 0.035, "900 K": 0.43}}, "undoped_carriers_of_each_sign_per_cm3": {"300 K": 740000000000000.0, "600 K": 5.2e+17, "900 K": 7e+18}, "fermi_level_above_the_conduction_band_bottom_eV": {"300 K": [-0.11, -0.05, 0.03, 0.17], "600 K": [-0.27, -0.16, -0.03, 0.14], "900 K": [-0.32, -0.28, -0.12, 0.08]}, "conductivity_mass_in_electron_masses": {"300 K": [1.2, 1.2, 1.2, 1.5], "600 K": [1.4, 1.4, 1.4, 1.6], "900 K": [1.6, 1.6, 1.7, 1.8]}, "seebeck_mass_in_electron_masses": {"300 K": [1.8, 1.9, 1.9, 2.2], "600 K": [2.2, 2.2, 2.2, 2.9], "900 K": [3.0, 3.0, 3.1, 3.7]}, "highest_power_factor_over_relaxation_time_1e10_W_per_m_K2_s": {"300 K": 9.0, "600 K": 37, "900 K": 72}, "doping_at_that_power_factor_per_cm3": {"300 K": 3e+20, "600 K": 1e+21, "900 K": 1e+21}, "seebeck_coefficient_at_that_power_factor_microvolt_per_K": {"300 K": -127, "600 K": -145, "900 K": -217}, "gap_of_these_bands_eV": 0.55}, "structure": {"cell": {"a": 2.707, "c": 3.678}, "sites": [["Cr", "1a", 0, 0, 0], ["N", "2h", "1/3", "2/3", 0.3169]], "relaxed_in": "r²SCAN", "starting_structure": "a calculated one from the Alexandria database"}, "ground_state": {"method": "r²SCAN", "program": "dft", "energy_above_hull_meV_per_atom": 254, "magnetic_order": "none"}, "notes_on_the_results": {"notes": ["The undoped crystal's own electrons and holes change the coefficient by 10 μV/K or more up to 10¹⁸ per cm³ at 600 K and up to 10²⁰ at 900 K, and the second set's often at heavier doping and lower temperature too. Those values, of which some even have their sign reversed, hang on the gap, and on giving electrons and holes the same relaxation time. r²SCAN usually makes a gap too narrow. HSE06 gives these bands a gap of 0.47 eV.", "The bands have a gap of 0.55 eV, against a gap of 0.58 eV without spin–orbit coupling.", "Within 0.3 eV of their bottom, the conduction bands have minima at K (2 valleys). Valleys with a barrier of under 15 meV between them count as one.", "The highest power factor is sought among the dopings of 10¹⁷ to 10²¹ per cm³ that give the coefficient the carriers' own sign, and leave the Fermi level within 0.5 eV of the gap. At 600 and 900 K it is still rising at one of those limits.", "The remaining notes are on the crystal's structure and ground state.", "Another structure of this formula, one built by analogy in space group P6_3/mmc, lies 18 meV per atom below the crystal.", "At its size, the gap in r²SCAN is typically 20 to 40% too narrow, by our tests, and can be under half the real one."]}, "run_times": {"this_property": ["r²SCAN+SOC single point with band energies, 3 runs (3 atoms, 968 k-points): from 6 s (bands at 12 k-points) to 8 s (bands at 144 k-points) on 4 vCPUs (AMD EPYC), summing to 21 s.", "BoltzTraP2, band interpolation and Boltzmann transport (3 atoms, 8 bands, 210 irreducible k-points): 15 s on 4 vCPUs (AMD EPYC).", "BoltzTraP2, band interpolation and search for valleys (3 atoms, 8 bands, 210 irreducible k-points): 10 s on 4 vCPUs (AMD EPYC).", "Together these used 3.1 vCPU-minutes."]}}